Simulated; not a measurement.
{"formula": "Sr2Sb2O7", "space_group": "Imma", "property": "refractive index and optical absorption", "method": {"name": "r²SCAN by independent particles, moved to HSE06's gap, without excitons, local fields, phonons or spin–orbit coupling", "program": "dft", "known_error": "In our tests on 54 crystals with direct gaps over 1.2 eV, it missed the refractive index measured below the gap by 3% on average, while Abbe numbers were about a quarter too high, and absorption near the edge was often only half the measured."}, "notes": ["If p, d or f levels of Sb form a band edge, spin–orbit coupling mixes them, which can brighten a weak or forbidden transition, though not one that parity forbids, and can shrink the spread between polarisations.", "The onsets share the error of HSE06's gap. In our tests on 31 oxides and halides of Zn, Cd, Ga, In, Ge, Sn or Sb, HSE06's gap was nearly always narrower than the measured one, by 0.55 eV on average.", "Coordinates of k are in the reciprocal axes of the conventional cell.", "The remaining notes are on the crystal's structure and ground state.", "The gap in r²SCAN is typically 20 to 30% too narrow, by our tests."], "values": {"refractive_index_at_long_wavelengths": 1.87, "electronic_permittivity": 3.48, "refractive_index_at_589_nm": 1.9, "refractive_index_at_589_nm_by_polarisation": {"along a": 1.9, "along b": 1.89, "along c": 1.91}, "birefringence_at_long_wavelengths": 0.018, "birefringence_at_589_nm": 0.019, "abbe_number": 38, "onset_of_direct_absorption_at_1_per_μm_eV": 3.94, "onset_above_band_gap_eV": 0.6, "onset_of_direct_absorption_at_10_per_μm_eV": 5.21, "direct_absorption_at_589_nm_per_μm": 0, "efficiency_of_an_ideal_solar_cell_0.5_μm_thick_by_direct_absorption_percent": 0.1}, "structure": {"cell": {"a": 7.483, "b": 10.4, "c": 7.714}, "sites": [["Sr", "4a", 0, 0, 0], ["Sr", "4c", 0.25, 0.25, 0.25], ["Sb", "4b", 0, 0, 0.5], ["Sb", "4d", 0.25, 0.25, 0.75], ["O", "4e", 0, 0.25, 0.8467], ["O", "8h", 0, 0.0912, 0.2819], ["O", "16j", 0.203, 0.1188, 0.5695]], "relaxed_in": "r²SCAN", "starting_structure": "a calculated one from the Materials Project"}, "measured": ["The measured optical gap is 4.3 eV, from a Tauc plot, at an unstated temperature, by diffuse reflectance, on a powder, taken here to be of the form with space group Imma (Gelin et al., arXiv:2303.03332, 2023).", "A measured optical gap includes the effect of vibrations, which usually narrow it, by as much as 1 eV in the widest gaps. The exciton's binding lowers it too, and only some calculations include that. It can lie above a calculated one where the gap is indirect or forbidden, or where it is read from a Tauc plot, which depends on the kind of transition that is assumed."], "ground_state": {"method": "r²SCAN", "program": "dft", "energy_above_hull_meV_per_atom": 0, "magnetic_order": "none"}, "notes_on_the_results": {"notes": ["Every transition is moved up by 1.04 eV, which makes the least direct gap 3.66 eV, as in HSE06. The band gap in HSE06 is 3.34 eV, and without phonons nothing is absorbed between the two.", "The transition across r²SCAN's least direct gap, at a point near k = (0, 0, 0.09), is weak: its Kane energy 2|p|²/m is 0.05 eV, as a mean over polarisations (0.00 along a, 0.15 along b and 0.00 along c). The first transition at that point whose mean Kane energy is 1 eV or more lies 0.28 eV higher.", "Some polarisation reaches 1 per μm at 3.91 eV, and at 4.20 eV all of them do, a spread of 0.28 eV. By axis, it is first reached at 3.91 eV along a, 4.20 eV along b and 3.96 eV along c.", "Up to 11 eV, the mean ε₂, smoothed, has peaks of 1.7 at 7.8 eV and 5.1 at 10.0 eV."]}, "run_times": {"this_property": ["HSE06 single point with band energies (22 atoms, 3×3×3 k-mesh, bands at 2 k-points): 46 s on 16 vCPUs (AMD EPYC).", "r²SCAN single point with independent-particle optics, 2 runs (22 atoms, 4×4×4 k-mesh): 42 s (1 k-point for the optics, 55 empty bands) and 3.4 min (85 empty bands) on 4 vCPUs.", "Together these used 29 vCPU-minutes."]}}